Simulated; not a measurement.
{"formula": "TiTaC2", "space_group": "P4/mmm", "property": "optical response and colour of a metal", "method": {"name": "r²SCAN", "program": "dft", "known_error": "In our tests on 21 metals, its reflectance near 633 nm missed the measured one by 4 percentage points in the median, but by 19 to 28 in copper, TiN and AuAl₂, and in an earlier test by 38 in VN."}, "notes": ["The spectrum is that of independent particles, without local fields or spin–orbit coupling. The free electrons' damping isn't calculated, but taken as 0.1 eV. The transitions between bands are smeared by 0.1 eV, and their lifetimes, which would smooth peaks and dips, are left out.", "A reflectance is a flat surface's at normal incidence, and the colour is that of its mirror reflection in daylight. They and ε are means over polarisations. The film is free-standing and has that mean ε, and the sunlight is AM1.5G. The sphere is far smaller than the wavelength, and a value for a range is a mean over photon energy. The dip is the lowest clear local minimum from 390 to 750 nm, and its place is only rough.", "The lowest plasmon is taken as the first energy at which ε₁ rises through zero with an ε₂ under 2, or under 5 if that zero is sharp. The strongest peak of energy loss can lie far higher. Over 8 eV ε₁ often grazes zero, so the plasmon can be many eV wide, and another zero could have counted. Its energy hasn't been tested against measurement."], "values": {"unscreened_plasma_energy_of_free_electrons_eV": 6.43, "polarisation_of_plasmon_and_onset": "none, as they are those of the mean ε", "lowest_plasmon_eV": 23.34, "interband_onset_eV": null, "reflectance_percent": {"450 nm": 37, "550 nm": 32, "633 nm": 32, "650 nm": 33}, "permittivity_at_633_nm": {"ε1": 3.3, "ε2": 7.8}, "dip_in_reflectance": {"wavelength_nm": 570, "reflectance_percent": 32}, "interband_ε2": {"0.5 eV": 13, "0.75 eV": 8.4, "1 eV": 6.6, "1.25 eV": 7.0, "1.5 eV": 7.1, "2 eV": 7.3, "3 eV": 12, "5 eV": 11}, "colour_CIELAB": {"L*": 64, "a*": 2, "b*": -6, "C*": 6}, "sunlight_absorbed_by_an_opaque_piece_percent": 47, "daylight_through_a_10_nm_film_percent": 46, "width_of_hyperbolic_range_eV": 0.0, "absorption_of_a_small_sphere_in_water_um2_per_um3": {"400 to 700 nm": 12, "700 to 1350 nm": 12}, "mean_interband_ε2_from_800_to_2500_nm": 7.9}, "structure": {"cell": {"a": 3.115, "c": 4.391}, "sites": [["Ti", "1a", 0, 0, 0], ["Ta", "1d", 0.5, 0.5, 0.5], ["C", "1b", 0, 0, 0.5], ["C", "1c", 0.5, 0.5, 0]], "relaxed_in": "r²SCAN", "starting_structure": "an ordered model of a disordered alloy, made by putting other elements into a structure from the Materials Project or the Crystallography Open Database and relaxing it with the learned potential PET-OMat"}, "ground_state": {"method": "r²SCAN", "program": "dft", "energy_above_hull_meV_per_atom": 0, "magnetic_order": "none"}, "notes_on_the_results": {"notes": ["The mean ε₁ first rises through zero at 1.73 eV, but with an ε₂ of 7.6 that is too damped to count as a plasmon. The lowest zero that is sharp, or has little loss, is the plasmon at 23.34 eV.", "Up to 8 eV, the mean ε₂ of the transitions between bands has a local peak of 18 at 3.5 eV. It is already over 1 at 0.3 eV, the lowest energy that is looked at, so no onset is given. A clear window, in which it stays under 1 just above the plasmon, is looked for only where the plasmon lies under 5 eV.", "Between 0.5 and 5 eV, a small sphere of it in water absorbs with its most prominent peak at 1.63 eV, where its cross-section for each volume is 21 μm² per μm³ and ε is −1.7 + 7.7i for the polarisation that absorbs most. By 5 eV that cross-section has risen further, to 43. The sphere's plasmon needs ε₁ near −3.5 and a small ε₂.", "From 6.00 eV to 6.49 eV, ε₁ is negative for one polarisation and positive for another, and that is the widest of several such stretches. But to count as hyperbolic it has to be larger in size than ε₂ in both, and no such range is 0.05 eV wide. Within that stretch it comes nearest at 6.24 eV, where ε is −0.80 + 11i across c and 0.41 + 9.6i along c."]}, "run_times": {"this_property": ["r²SCAN single point with independent-particle optics (4 atoms, 1,372 k-points, 25 empty bands): 1.9 min on 4 vCPUs (AMD EPYC)."]}}